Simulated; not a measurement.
{"material": "amorphous Si₅₉Zr₂₂Al₁₉ oxynitride with 59% N", "family": "silicate glasses and oxynitrides", "design": {"base": "Si", "second": "Zr", "second_percent": 22, "third": "Al", "third_percent": 19, "fourth": null, "fourth_percent": 0, "nitrogen": 59}, "nominal_atomic_percent": {"Al": 7.69, "N": 35.12, "O": 24.41, "Si": 23.88, "Zr": 8.9}, "method": "One cell of this glass, which learned potentials quenched from the melt and DFT then relaxed. One cell's values scatter about the glass's. Springs kept the hot anions from pairing. So fast a quench leaves more disorder than a real glass has, and the composition may really crystallise or unmix. VASP then calculated the cells in r²SCAN+rVV10 at one k-point, without spin. A cell counts as relaxed if no force is over 0.15 eV/Å. A learned potential proposes how the ions follow a strain or a field, and directions in which it slides are pinned. That can leave one cell's modulus a fifth too high. The moduli are Voigt's averages, an upper bound. Neighbours are counted within 1.32 times the cation's usual distance to its three nearest anions, and their means are over the cations. The mean bond length averages each kind of bond's median. The formation energy is from the elements' crystals and molecules, whose runs had their own cutoff and k-meshes, with no correction. The electrons' responses are plain r²SCAN's. The spectrum is of independent electrons on a finer mesh, with the empty bands raised by HSE06's shift. Tauc's line is fitted where α is 30,000 to 200,000 per cm, and no gap is given where it ends well below the cells' lowest transitions. The index is at 633 nm, from ε∞ in a finite field, with that spectrum's dispersion.", "check_against_measurements": {"summary": "Against measurements on dense films and bulk glasses of oxides and oxynitrides, this method's mean error, and its root-mean-square error in a change, were: density 1% low and 5% (45 cases); Young's modulus 18% low and 21% (29 cases); index 1% high and 3% (34 cases); dielectric constant κ 3% low and 37% (76 cases); Tauc gap 13% low and 23% (31 cases, and 1 with no value). Over amorphous materials of all sorts, they were 1% high and 2% for 50 bond lengths, and 1% high and 13% for 53 coordination numbers. No formation energy or thermal conductivity was compared.", "properties": {"density": {"bar": "met", "least_change_taken_as_resolved": "12%"}, "Young's modulus": {"bar": "missed, with an error in a change of 21% (23% among films), against a bar of 11% and 64% for predicting no change", "least_change_taken_as_resolved": "26%"}, "refractive index": {"bar": "missed, with an error in a change of 4.1% among films, against a bar of 3.5% and 19% for predicting no change", "least_change_taken_as_resolved": "7%"}, "dielectric constant κ": {"bar": "missed, with an error in a change of 37% (45% among films), against a bar of 15% and 90% for predicting no change", "least_change_taken_as_resolved": "45%"}, "Tauc gap": {"bar": "missed, with an error in a change of 23%, against a bar of 9% and 39% for predicting no change", "least_change_taken_as_resolved": "26%"}, "mean bond length": {"bar": "missed, with an error in a change of 2.7% among films, against a bar of 2% and 22% for predicting no change", "least_change_taken_as_resolved": "4%"}, "mean coordination number": {"bar": "missed, with an error in a change of 13% (15% among films), against a bar of 10% and 69% for predicting no change", "least_change_taken_as_resolved": "17%"}}}, "atoms_in_the_cell": {"Al": 7, "N": 35, "O": 24, "Si": 24, "Zr": 9}, "density_g_per_cm3": 3.659, "youngs_modulus_gpa": 185.806, "mean_coordination": 4.5, "mean_bond_length_angstrom": 1.875, "formation_energy_ev_per_atom": -1.978, "static_dielectric_constant": 11.917, "refractive_index": 2.065, "tauc_gap_ev": 3.637, "bulk_modulus_gpa": 133.892, "shear_modulus_gpa": 73.226, "electronic_dielectric_constant": 4.1, "hse06_gap_between_levels_at_gamma_ev": 3.463, "failures": [], "structure_from_the_learned_potential": {"cubic_cell_side_angstrom": 10.529, "positions_angstrom": {"Al": [[7.92, 1.718, 8.256], [8.793, 3.593, 3.689], [6.666, 4.577, 9.181], [0.917, 6.863, 4.211], [4.812, 8.959, 10.212], [0.094, 4.831, 2.084], [1.638, 3.933, 10.402]], "N": [[6.51, 8.941, 6.572], [3.167, 9.532, 3.725], [10.418, 8.298, 3.596], [10.364, 9.277, 0.909], [8.549, 7.545, 1.593], [1.528, 1.026, 1.741], [4.491, 7.232, 5.354], [0.714, 6.599, 1.706], [7.969, 5.587, 9.974], [9.826, 0.978, 10.334], [1.028, 7.122, 6.009], [0.761, 10.008, 5.592], [5.071, 9.824, 8.609], [6.609, 1.174, 7.084], [4.063, 10.226, 0.952], [7.139, 3.028, 3.192], [10.47, 6.364, 8.656], [8.471, 7.081, 6.787], [5.04, 8.248, 2.79], [8.458, 9.763, 5.107], [4.482, 0.205, 5.827], [10.056, 3.005, 2.42], [10.263, 4.177, 10.467], [4.985, 4.613, 9.93], [6.983, 4.957, 5.198], [8.861, 4.45, 7.593], [3.839, 6.4, 1.115], [9.601, 1.794, 7.558], [6.194, 7.823, 0.405], [10.394, 9.023, 7.866], [6.414, 5.82, 2.486], [1.722, 2.378, 4.214], [5.629, 0.544, 3.171], [0.951, 3.771, 6.588], [2.243, 1.197, 7.171]], "O": [[7.6, 1.013, 1.351], [4.731, 4.284, 4.065], [1.859, 0.222, 9.997], [7.656, 7.425, 4.275], [10.157, 0.588, 3.46], [5.497, 2.643, 1.3], [3.173, 2.516, 0.329], [1.533, 2.921, 8.957], [7.734, 0.002, 8.987], [3.719, 3.3, 7.234], [2.706, 4.932, 5.44], [8.457, 8.128, 9.485], [6.343, 5.33, 7.589], [0.686, 5.02, 3.976], [2.526, 8.934, 7.263], [8.955, 5.308, 2.972], [2.63, 6.83, 3.417], [1.934, 4.509, 1.629], [4.1, 7.512, 9.37], [3.653, 6.159, 7.508], [9.324, 3.161, 5.233], [2.397, 5.351, 9.599], [7.567, 2.963, 9.506], [5.143, 1.971, 9.345]], "Si": [[7.851, 8.268, 5.67], [9.474, 5.118, 9.219], [2.878, 0.894, 0.671], [6.408, 1.756, 2.297], [2.354, 6.137, 1.88], [9.47, 7.636, 8.15], [0.587, 0.182, 0.595], [5.373, 6.984, 1.733], [4.74, 3.016, 10.467], [3.885, 5.953, 9.948], [4.492, 9.889, 2.621], [6.576, 10.074, 7.868], [7.892, 6.591, 2.926], [3.839, 7.945, 3.986], [10.023, 9.789, 4.427], [6.271, 4.487, 3.682], [9.781, 3.263, 6.753], [7.729, 7.118, 0.082], [7.74, 5.458, 6.644], [0.633, 1.818, 3.009], [2.163, 2.85, 7.483], [1.55, 3.937, 4.897], [1.033, 8.685, 6.623], [10.249, 7.947, 1.945]], "Zr": [[2.558, 0.494, 5.08], [6.44, 0.255, 5.189], [4.418, 1.216, 7.608], [0.498, 0.498, 8.106], [8.956, 2.676, 0.562], [1.671, 5.781, 7.385], [8.455, 9.923, 0.339], [4.351, 8.169, 7.223], [4.712, 5.199, 5.922]]}}, "structure_relaxed_by_dft": {"cubic_cell_side_angstrom": 10.51, "positions_angstrom": {"Al": [[7.901, 1.737, 8.224], [8.793, 3.599, 3.682], [6.664, 4.563, 9.157], [0.934, 6.858, 4.209], [4.799, 8.956, 10.203], [0.091, 4.829, 2.048], [1.632, 3.903, 10.384]], "N": [[6.505, 8.92, 6.569], [3.166, 9.504, 3.724], [10.411, 8.284, 3.589], [10.338, 9.265, 0.903], [8.525, 7.544, 1.589], [1.542, 1.037, 1.738], [4.459, 7.211, 5.368], [0.719, 6.597, 1.676], [7.959, 5.575, 9.955], [9.808, 0.987, 10.327], [1.072, 7.119, 6.008], [0.779, 9.983, 5.587], [5.081, 9.807, 8.604], [6.58, 1.186, 7.063], [4.072, 10.227, 0.95], [7.142, 3.025, 3.164], [10.455, 6.345, 8.635], [8.46, 7.064, 6.769], [5.035, 8.229, 2.773], [8.453, 9.751, 5.099], [4.455, 0.127, 5.845], [10.05, 3.01, 2.413], [10.24, 4.165, 10.468], [4.98, 4.606, 9.891], [6.978, 4.934, 5.182], [8.835, 4.425, 7.584], [3.827, 6.38, 1.076], [9.588, 1.783, 7.536], [6.175, 7.795, 0.383], [10.353, 9.015, 7.857], [6.395, 5.806, 2.478], [1.736, 2.396, 4.209], [5.587, 0.566, 3.193], [0.951, 3.782, 6.582], [2.238, 1.201, 7.138]], "O": [[7.558, 0.975, 1.357], [4.724, 4.238, 4.077], [1.86, 0.208, 9.979], [7.635, 7.417, 4.267], [10.174, 0.592, 3.462], [5.463, 2.644, 1.304], [3.148, 2.538, 0.312], [1.5, 2.879, 8.944], [7.746, 0.014, 8.946], [3.708, 3.311, 7.241], [2.711, 4.942, 5.457], [8.439, 8.114, 9.468], [6.338, 5.335, 7.573], [0.69, 5.032, 3.97], [2.489, 8.924, 7.349], [8.94, 5.299, 2.95], [2.636, 6.811, 3.395], [1.928, 4.498, 1.617], [4.056, 7.542, 9.359], [3.699, 6.125, 7.566], [9.345, 3.154, 5.211], [2.373, 5.322, 9.567], [7.551, 2.955, 9.497], [5.118, 1.937, 9.345]], "Si": [[7.843, 8.255, 5.662], [9.463, 5.1, 9.21], [2.882, 0.906, 0.66], [6.383, 1.758, 2.295], [2.351, 6.125, 1.85], [9.451, 7.619, 8.134], [0.587, 0.183, 0.604], [5.353, 6.962, 1.707], [4.725, 3.021, 10.439], [3.872, 5.945, 9.863], [4.479, 9.872, 2.613], [6.574, 10.061, 7.852], [7.874, 6.586, 2.916], [3.841, 7.917, 3.981], [10.02, 9.77, 4.421], [6.259, 4.468, 3.668], [9.77, 3.252, 6.742], [7.706, 7.097, 0.079], [7.737, 5.446, 6.626], [0.648, 1.832, 3.001], [2.149, 2.844, 7.474], [1.555, 3.952, 4.888], [1.03, 8.675, 6.638], [10.234, 7.938, 1.935]], "Zr": [[2.543, 0.498, 5.045], [6.41, 0.239, 5.179], [4.398, 1.205, 7.599], [0.498, 0.5, 8.099], [8.926, 2.663, 0.592], [1.689, 5.777, 7.377], [8.417, 9.881, 0.322], [4.333, 8.183, 7.235], [4.72, 5.181, 5.931]]}}, "run_times": ["melt and quench on the learned potential PET-MAD-S 1.6 (with VASP's single points, to correct its pressure), 6 runs (96 to 104 atoms): 6,141 to 6,569 s each on 4 vCPUs (AMD EPYC).", "r²SCAN+rVV10 relaxation in VASP, 6 runs (96 to 104 atoms): 195 to 437 s each on 16 vCPUs (AMD EPYC, Intel Xeon).", "r²SCAN response to a field in VASP, 4 runs (99 to 101 atoms): 693 to 1,653 s each on 16 vCPUs (AMD EPYC, Intel Xeon).", "r²SCAN+rVV10 force constants in VASP, 4 runs (99 to 101 atoms): 460 to 560 s each on 16 vCPUs (AMD EPYC).", "r²SCAN+rVV10 elastic constants in VASP, 6 runs (96 to 104 atoms): 600 to 874 s each on 16 vCPUs (AMD EPYC, Intel Xeon).", "HSE06 levels in VASP, 4 runs (99 to 101 atoms): 108 to 190 s each on 16 vCPUs (AMD EPYC, Intel Xeon).", "r²SCAN optical spectrum in VASP, 4 runs (99 to 101 atoms): 365 to 657 s each on 16 vCPUs (AMD EPYC, Intel Xeon)."]}